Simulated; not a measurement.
{"material": "amorphous SiO₂/largely crystalline HfO₂ with an oxide layer of 50% Al and 50% Dy", "family": "dipole layers between amorphous silica and largely crystalline hafnia", "design": {"dopant": "Al", "codopant": "Dy", "share": 50}, "added_cations_1e14_per_cm2": {"Al": 3.63, "Dy": 3.63}, "method": "Learned potentials made this structure. NEP89 quenched the two films, and PET-MAD relaxed them, and then, with every mass set to 25 u, melted the middle of the stack at 5000 K, held it at 3200 K for 4.5 ps, cooled it to 1400 K in 9 ps and then to 100 K, and relaxed it. r²SCAN in our DFT code at 500 eV (PAW, Γ point, dipole correction) then relaxed it for up to 12 steps, towards 0.12 eV/Å. Atoms tagged 0 stayed where the potentials put them, and those tagged 2 moved as one body. The undoped stacks' and crystalline oxides' values were calculated beforehand in our DFT code, with the same PAW files. A threshold shift is the vacuum step of a blank, which is the same stack with a layer of HfO₂, less this stack's. The learned potential is poor for open 4f shells, so it melted Y in place of Dy, and only the DFT relaxation tells the two apart. There Dy is trivalent, with its 4f electrons held in the core, so their levels are left out of the gap.", "check_against_measurements": {"summary": "This method missed its check against measured shifts twice. At first, against the stack with no layer, only three of La, Al, Y, Mg and Sc had the right sign, where four were asked. The blank was brought in after that, and Ti, Ta, Sr and three lanthanides were tried, the last with Y standing in for them in the melt. Differences between layers were then 0.32 V off (root mean square), where 0.25 was allowed and predicting no change gives 0.44. Against the blank, ten of the 11 shifts were too negative, and two of the three measured as positive weren't reproduced. The most negative shift was about twice the largest reported for it, and for the four new elements with negative measured shifts, differences were no better than predicting none. So the check supports a large change's direction, and not its size. Most measured doses are unknown, and two values are inferred from abstracts. The other elements, and the gap, thickness and energy, are unchecked.", "properties": {"threshold shift": {"bar": "missed, with differences between layers 0.32 V off, where 0.25 was allowed and predicting no change gives 0.44, and two of three measured positive shifts not reproduced", "least_change_taken_as_resolved": "0.75 V"}}}, "limits": "There is no silicon channel, gate metal or fixed charge, and the layer was put at the interface by hand. The potentials have no explicit long-range electrostatics. PET-MAD's energies favour large dipoles more than r²SCAN's do, so it probably exaggerates differences between layers. The slab's free faces can set its gap. The melt's height is fixed by an assumed volume for each oxide, which the added thickness mostly repeats.", "caution": "Some of these results are doubtful; see the notes after them.", "zero_of_the_shifts": "The blank only adds HfO₂ to HfO₂, which should shift nothing, yet its vacuum step lies 0.26 ± 0.05 V from that of the stack with no layer, for an unknown cause. So the zero of these shifts is unsure by about that much, and those from the blank were mostly more negative than the measured ones. This layer's mean shift is negative from the blank and positive from the stack with no layer, so the calculation doesn't show which way it moves a threshold.", "cells": 127, "threshold_shift_V": {"mean": -0.203, "standard_error": 0.077}, "added_thickness_angstrom": {"mean": 2.23, "standard_error": 0.022}, "slab_gap_r2SCAN_plus_HSE06_opening_eV": {"mean": 4.99, "standard_error": 0.05}, "energy_per_cation_from_crystalline_oxide_eV": {"mean": 0.156, "standard_error": 0.031}, "single_cells_shifts_V": [-0.27, -0.4, -0.76, -2.54, -1.68, 0.65, -1.27, -0.75, -0.2, -1.57, -0.6, -0.41, 2.36, -1.12, 0.18, -0.07, -1.2, 0.03, 0.13, -0.26, 0.45, -0.65, 0.13, 0.32, -0.41, 0.16, 0.39, -0.98, -0.39, 0.92, 0.85, -0.59, -0.43, 0.15, -0.54, 0.07, 0.2, 0.38, -0.56, -0.04, -1.47, 0.62, -0.15, 0.8, 0.67, -0.21, -1.86, 0.54, 0.12, -0.18, 0.58, -0.53, -0.12, 0.93, -0.44, -0.11, 0.05, 0.63, -1.01, 0.29, -1.18, 0.05, -0.15, 1.01, -1.33, -0.03, 0.97, -0.08, -1.05, -0.16, 0.96, 0.85, -0.84, -0.49, -1.01, -0.52, -0.31, -1.07, -0.97, -0.31, -0.4, 0.29, 0.35, 0.01, 1.88, -0.71, 0.19, 1.06, -1.76, -0.76, -0.33, -1.85, 0.72, 1.05, 0.26, -0.96, -0.04, -1.48, 0.04, -1.26, 1.04, 0.06, -0.37, -0.11, 0.85, -0.53, 1.34, -0.35, 0.05, -0.32, -1.33, -0.87, -1.53, 0.01, 1.2, 0.29, -0.5, 0.76, -2.42, -2.2, -0.32, 0.76, 0.62, 0.11, -0.4, 0.97, -2.02], "report": "Means over 127 cells, each ± its standard error. Learned potentials melted, quenched and relaxed them, and r²SCAN relaxed their middles further.\nLeft out: 1 because the gap was under 0.2 eV.\nThreshold shift from the blank: −0.20 ± 0.08 V. Single cells scatter by 0.87 V, with quartiles of −0.68, −0.15 and +0.30 V.\nThat is a dipole of −0.07 ± 0.03 D for each added cation, counted positive where the hafnia's side is positive.\nFrom the stack with no layer, the shift would be +0.07 ± 0.08 V. The check against measurements didn't settle which zero is better. The two zeros give opposite signs here.\nFormal ionic charges on the same atoms, with no electronic screening, would give −0.59 ± 0.30 V from the blank.\nIn 4 of the cells, HSE06 at fixed atoms moves the shift by −0.02 ± 0.01 V. That isn't included.\nMeasured with Al alone, in other stacks: +40 mV for each 10¹⁴/cm² (Suarez-Segovia et al., IEEE Electron Device Letters), and +0.12 V for 0.56 nm of its oxide (Zheng et al., IEEE Transactions on Electron Devices, 2022).\nMeasured with Dy alone, in other stacks: about −0.25 V from a 1 nm cap, of which an unknown share reached the interface (Van Elshocht et al., Journal of Vacuum Science and Technology B 27, 209, 2009).\nAl: effective coordination number 4.1, with Al–O bonds of 1.79 Å. Of its oxygens, 39% also bind Si and 55% Hf. Its depths have a standard deviation of 1.9 Å.\nDy: effective coordination number 5.1, with Dy–O bonds of 2.26 Å. Of its oxygens, 45% also bind Si and 57% Hf. Its depths have a standard deviation of 1.8 Å.\nAgainst the stack with no layer, Si–O–Si bridges change by −2.5 ± 0.2 a cell, and oxygens on just one Si by +5.2 ± 0.3. Against the blank, whose HfO₂ itself opens about two bridges, they change by −0.5 ± 0.2 and +1.0 ± 0.3.\nThickness added to the stack with no layer: +2.23 ± 0.02 Å. The melt was held 2.31 Å taller, by an assumed 31.9 Å³ for each added cation with its oxygen, so this thickness mostly repeats an input.\nGap of the whole slab: 4.99 ± 0.05 eV, against 5.09 in the blank. It is r²SCAN's mean of 3.93 eV, plus the 1.06 eV that HSE06 adds in 4 of the cells.\nIn r²SCAN the highest filled state lies 95% on O, with 32% in the two unmelted outer layers. In r²SCAN the lowest empty state lies 48% on Hf, 45% on O, with 64% in the two unmelted outer layers. A state's shares are as our DFT code divides it among the atoms, and another division would give other shares.\nEnergy to take in a cation from Al₂O₃ (space group 167, relaxed in r²SCAN in VASP) and Dy₂O₃ (space group 206, relaxed in r²SCAN in VASP): +0.16 ± 0.03 eV. It includes what the fast quench leaves in the glass.\nThe learned potential is poor for open 4f shells, so it melted Y in place of Dy, and only the DFT relaxation tells the two apart. There Dy is trivalent, with its 4f electrons held in the core, so their levels are left out of the gap.\nr²SCAN's root mean square force on the melted atoms was 0.19 eV/Å before it relaxed them. The largest force left in a cell has a median of 0.10 eV/Å, and is at most 4.38.", "notes_on_the_results": {"known_limit": "Where our DFT code holds a lanthanide's 4f shell in the core, it uses pslibrary's PAW files with an added f projector. That projector was set by agreement with VASP, so a repeat in VASP isn't wholly independent. "}, "run_times": ["melt and quench of 2 cells with the learned potential PET-MAD, 64 runs (164 atoms): 2,225 to 6,183 s each on 4 vCPUs (AMD EPYC, Intel Xeon).", "r²SCAN relaxation in our DFT code, 128 runs (164 atoms): 113 to 864 s each on 16 vCPUs (AMD EPYC, Intel Xeon).", "HSE06 single point in our DFT code, 4 runs (164 atoms): 510 to 821 s each on 16 vCPUs (AMD EPYC, Intel Xeon)."]}